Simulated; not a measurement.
{"property": "binding energies and charge levels of a defect pair", "host": "bixbyite In₂O₃", "formula": "In2O3", "space_group": "Ia-3", "defect": "Ga on a site of In next to Ga on a site of In", "symbol": "Ga_In–Ga_In", "method": "The defects' values and the gaps are calculated by DFT, and not measured. The main ones are the hybrid HSE06's, with PBE0's and r²SCAN's beside them where those were obtained. The program is the DFT code, a plane-wave PAW code, at 420 eV, with one mean-value k-point in each supercell. In every functional the cell is held at r²SCAN's lattice, and the host's sites and the distances between them are r²SCAN's. At each charge r²SCAN relaxed many starts in the small cell (sites, bonds made or broken, spins and random moves), and the best of those in the main cell. HSE06 then relaxed the best few at the charges that might be stable, with further starts where a carrier might settle on one atom. PBE0, whose gap is wider, relaxed HSE06's lowest states again. Charged cells have Kumagai and Oba's correction (Phys. Rev. B 89, 195205), by our own code, with the static permittivity. Band edges are the perfect crystal's in the same functional, a hybrid's from a coarse mesh plus r²SCAN's change to a fine one, and they aren't shifted to the measured gap. As a check of the size, r²SCAN's lowest structures were relaxed again in the large cell. There is no spin–orbit coupling, dispersion term or vibrational energy. Each run's spin is collinear and fixed. Open shells with no net spin were tried only on dangling bonds in a covalent crystal, or where some moments had turned over by themselves. Holes on separate anions were mostly tried only with parallel spins, so their net spin is undecided.", "known_error": "Against 60 measured levels of pairs, most of them in Si and none a deep one in an oxide, this method's HSE06 missed by 0.09 eV on average and by at most 0.42, so close levels or spins may be in the wrong order, and 14 of the 60 came out metastable or at or beyond a band's edge. Against 18 measured binding energies HSE06 missed by 0.21 eV on average and by at most 0.74, nearly always binding too strongly. Other functionals' values weren't checked against measurements. Levels in wide-gap oxides and nitrides are probably less sure, since they move with the share of exact exchange. The large cell moved about 95% of r²SCAN's levels and bindings by 0.09 eV or less, though it tends to move a layered host's further. Searching 61 defects again, with three times the random moves, found a lower state in HSE06 for 5 of them, by 0.2 to 0.5 eV, and at 7 of 183 stable charges.", "definitions": "The two parts are nearest neighbours of their kinds of site, and an interstitial lies beside its partner or on an atom beside it. A binding energy is the separate parts' energy less the pair's, so it's positive where they attract. At a fixed charge the parts share it in the cheapest way that their counted states allow, which may leave a hole (h⁺) or an electron (e⁻) to the crystal. At a given Fermi level each has its own stable charge, and electrons come and go at that level. A neutral defect is the lowest of its neutral state and its charged ones with their carriers given to the crystal, at the band's edge or self-trapped. Each charge has the lowest sites, shape and spin that were found for it, so a level may join states on unlike sites. Levels are thermodynamic. Stable charges, structures and unlabelled values are HSE06's. A level at or just beyond an edge is of a localised state, and may lie inside the real gap, above all where HSE06's is too narrow. Another functional's values are for the same charges, from its own valence band, and may lie outside its own gap. They're left out where no such state was obtained in it, or its lowest isn't counted. A state isn't counted if a carrier has over 30% of its weight spread on the far half of the atoms, so shallow, hydrogen-like levels are missing, and such a donor or acceptor shows as charged across the gap. Nor is one in which the host breaks down at an extreme charge, by joining its anions with more holes than the parts bring or by further atoms leaving their sites, though most that have a milder charge's shape do count, as do most pairs with v_O at +2. Such states weren't searched in full. A state's energy is its cell's less the perfect cell's, with its electrons exchanged at the valence band's top and no reservoir for its atoms. Its nearest atoms are in Å from its middle. An atom's moment is the spin in its share of the cell, which can be a neighbour's dangling bond's. A small v is a vacancy.", "band_gap_eV": {"HSE06": 2.6, "PBE0": 3.3, "r2SCAN": 1.66}, "binding_energies": {"at_fixed_charge": [{"reaction": "Ga_In(0) + Ga_In(+1) → Ga_In–Ga_In(+1)", "binding_eV": {"HSE06": 0.2, "PBE0": 0.21}}, {"reaction": "Ga_In(0) + Ga_In(0) → Ga_In–Ga_In(0)", "binding_eV": {"HSE06": -0.13, "PBE0": -0.13, "r2SCAN": -0.14, "r2SCAN_in_the_large_cell": -0.13}}], "by_fermi_level_in_HSE06": [{"fermi_level": "the host's own trapped hole's", "reaction": "Ga_In(+1) + Ga_In(+1) + e⁻ → Ga_In–Ga_In(+1)", "binding_eV": {"HSE06": 0.07}}, {"fermi_level": "mid-gap", "reaction": "Ga_In(0) + Ga_In(0) → Ga_In–Ga_In(0)", "binding_eV": {"HSE06": -0.13}}, {"fermi_level": "the conduction band's bottom", "reaction": "Ga_In(0) + Ga_In(0) → Ga_In–Ga_In(0)", "binding_eV": {"HSE06": -0.13}}], "between_neutral_defects_in_HSE06": {"binding_eV": {"HSE06": -0.13}, "with_their_carriers_in_the_crystal": []}}, "stable_charges_in_HSE06": [1, 0], "charge_transition_levels": [{"transition": "(+1/0)", "above_valence_band_eV": {"HSE06": 0.57, "PBE0": 0.95, "r2SCAN": -0.06, "r2SCAN_in_the_large_cell": -0.07}, "below_conduction_band_in_HSE06_eV": 2.04}], "parts_alone": {"Ga_In": {"stable_charges_in_HSE06": [1, 0], "charge_transition_levels": [{"transition": "(+1/0)", "above_valence_band_eV": {"HSE06": 0.24, "PBE0": 0.62}, "below_conduction_band_in_HSE06_eV": 2.36}]}}, "states": [{"method": "HSE06", "charge": 1, "stable_for_fermi_levels_eV": [0.0, 0.57], "net_spin_μB": 1, "structure": "One Ga lies on a 6-fold site of In, with 6 O at 1.97 to 2.09 Å. One Ga lies on a 6-fold site of In, with 5 O at 1.90 to 2.06 Å. Those two atoms are 3.56 Å apart. Its largest moments, in μB, are 0.84 on O.", "energy_eV": {"HSE06": 3635.492}, "of_which_Kumagai_Oba_correction_eV": 0.017, "nearest_atoms": ["Ga -1.16 -0.05 1.35", "Ga 1.16 0.05 -1.35", "O 2.58 0.87 -2.33", "O 2.38 -1.00 -0.22", "O -1.98 1.26 2.57", "O 0.39 -1.34 -2.56", "O -2.47 -1.37 2.18", "O -2.41 0.78 -0.04", "O 0.17 -0.94 2.61", "O 0.29 0.98 0.25", "O -0.07 1.30 -2.41", "O -0.48 -1.59 0.13"], "next_state_found": {"method": "HSE06", "higher_by_eV": {"HSE06": 0.04}, "net_spin_μB": 1, "structure": "One Ga lies on a 6-fold site of In, with 5 O at 1.92 to 2.02 Å. One Ga lies on a 6-fold site of In, with 6 O at 1.96 to 2.20 Å. Those two atoms are 4.19 Å apart. Its largest moments, in μB, are 0.70 on O and 0.27 on O."}}, {"method": "HSE06", "charge": 0, "stable_for_fermi_levels_eV": [0.57, 2.6], "net_spin_μB": 0, "structure": "One Ga lies on a 6-fold site of In, with 6 O at 2.02 to 2.09 Å. One Ga lies on a 6-fold site of In, with 6 O at 1.99 to 2.14 Å. Those two atoms are 3.27 Å apart.", "energy_eV": {"HSE06": 3636.058}, "of_which_Kumagai_Oba_correction_eV": 0, "nearest_atoms": ["Ga -1.07 -0.01 1.24", "Ga 1.07 0.01 -1.24", "O 2.52 -0.91 -0.23", "O -0.20 -1.27 -0.07", "O -2.37 0.87 -0.06", "O 2.55 0.91 -2.30", "O 0.20 -0.87 2.59", "O -1.94 1.33 2.55", "O 0.42 -1.30 -2.71", "O -2.42 -1.30 2.13", "O -0.08 1.32 -2.37", "O 0.34 1.24 0.31"], "next_state_found": {"method": "HSE06", "higher_by_eV": {"HSE06": 0.08}, "net_spin_μB": 0, "structure": "One Ga lies on a 6-fold site of In, with 6 O at 1.96 to 2.22 Å. One Ga lies on a 6-fold site of In, with 6 O at 2.00 to 2.17 Å. Those two atoms are 3.30 Å apart."}}], "search": {"charges_tried": [-2, -1, 0, 1], "r2SCAN_relaxations_in_the_small_cell": 170, "r2SCAN_relaxations_in_the_main_cell": 13, "HSE06_relaxations": 10}, "host_crystal": {"lattice": "relaxed in r²SCAN", "primitive_cell_Å": ["5.0785 5.0785 5.0785", "5.0785 -5.0785 -5.0785", "-5.0785 5.0785 -5.0785"], "atoms_Å": ["In 0.0000 0.0000 0.0000", "In 0.0000 5.0785 0.0000", "In 0.0000 0.0000 -5.0785", "In 5.0785 0.0000 0.0000", "In -2.1945 5.0785 -2.5393", "In 7.2731 0.0000 -2.5393", "In 2.1945 0.0000 -2.5393", "In 2.8840 5.0785 -2.5393", "In 2.5393 2.8840 0.0000", "In 2.5393 2.1945 -5.0785", "In 7.6178 2.1945 0.0000", "In -2.5393 2.8840 -5.0785", "In 0.0000 2.5393 -7.2731", "In 5.0785 2.5393 2.1945", "In 5.0785 2.5393 -2.8840", "In 0.0000 2.5393 -2.1945", "O 0.9685 1.4232 -3.7361", "O 4.1100 3.6553 -1.3424", "O -0.9685 3.6553 -3.7361", "O 6.0471 1.4232 -1.3424", "O 0.9685 8.7339 -1.3424", "O 4.1100 -3.6553 -3.7361", "O -0.9685 6.5017 -1.3424", "O 6.0471 -1.4232 -3.7361", "O 1.3424 6.0471 -3.6553", "O 3.7361 -0.9685 -1.4232", "O 1.3424 4.1100 -1.4232", "O 3.7361 0.9685 -3.6553", "O 3.7361 6.0471 3.6553", "O 1.3424 -0.9685 -8.7339", "O 3.7361 4.1100 1.4232", "O 1.3424 0.9685 -6.5017", "O 1.4232 6.4210 0.9685", "O 3.6553 -1.3424 -6.0471", "O 3.6553 6.4210 -0.9685", "O 1.4232 -1.3424 -4.1100", "O 3.6553 3.7361 -4.1100", "O 1.4232 1.3424 -0.9685", "O 1.4232 3.7361 -6.0471", "O 3.6553 1.3424 0.9685"], "static_permittivity_in_r2SCAN_xx_yy_zz": [10.5, 10.5, 10.5], "supercells": {"small": {"atoms": 80, "nearest_image_Å": 10.2}, "main": {"atoms": 160, "nearest_image_Å": 14.4, "matrix": [[-1, 1, 0], [-1, -1, -2], [-1, -2, -1]], "k_point": [-0.02, 0.52, -0.25]}, "large": {"atoms": 320, "nearest_image_Å": 17.6}}}, "notes_on_the_results": {"notes_with_values_in_HSE06_unless_they_name_another_method": ["In HSE06 the host traps a hole by itself, 0.11 eV from the band's edge, so a further one that a defect holds no more than 0.05 eV deeper isn't counted."]}, "run_times": ["search of many r²SCAN relaxations, four at a time, in the small cell, 5 runs (80 atoms): 496 to 1,310 s each on 16 vCPUs (AMD EPYC).", "r²SCAN relaxation, in the main cell, 14 runs: 64 to 323 s each on 8 vCPUs (AMD EPYC).", "HSE06 band edges, in the primitive cell (40 atoms): 15 s on 32 vCPUs (AMD EPYC).", "r²SCAN band edges, in the primitive cell, 2 runs (40 atoms): 7 to 12 s each on 32 vCPUs (AMD EPYC).", "HSE06 relaxation, in the main cell, 11 runs: 6 to 31 s each on one H100.", "r²SCAN relaxation, in the large cell: 54 s on 32 vCPUs (AMD EPYC).", "r²SCAN relaxation, in the large cell, 2 runs: 6 to 11 s each on one H100.", "PBE0 relaxation, in the main cell, 3 runs: 6 to 12 s each on one H100.", "PBE0 band edges, in the primitive cell (40 atoms): 12 s on 32 vCPUs (AMD EPYC)."]}